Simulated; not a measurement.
{"formula": "Zr2Ni2InSb", "space_group": "I-42d", "property": "effective masses", "method": {"name": "r²SCAN without spin–orbit coupling or phonons, as the bare bands' conductivity masses, averaged over each edge's carriers at 300 K", "program": "The DFT code and BoltzTraP2 26.3.1", "known_error": "We have no test on the edges of a gap that may lie between d levels, whose masses depend strongly on the functional."}, "notes": ["A carrier's mass is the harmonic mean over directions.", "The distance to the next band is the least at one k-point, among the states within 0.1 eV of the edge.", "Spin–orbit coupling splits a degenerate valence top, and can make the holes' density-of-states mass lighter.", "The remaining notes are on the crystal's structure and ground state.", "In an intermetallic compound, boride, carbide or silicide of a transition metal, the gap in r²SCAN can be too wide as well as too narrow."], "values": {"electron_mass_mₑ": 0.63, "electron_masses_by_direction_mₑ": {"in the ab plane": 0.64, "along c": 0.59}, "electron_density_of_states_mass_mₑ": 1.6, "effective_density_of_conduction_states_at_300_K_per_cm3": 5e+19, "conduction_bottom_at": "Γ", "distance_to_the_next_conduction_band_eV": 0.0, "hole_mass_mₑ": 1.4, "hole_masses_by_direction_mₑ": {"in the ab plane": 1.1, "along c": 2.2}, "hole_density_of_states_mass_mₑ": 5.3, "effective_density_of_valence_states_at_300_K_per_cm3": 3e+20, "valence_top_at": "Γ", "distance_to_the_next_valence_band_eV": 0.0}, "structure": {"cell": {"a": 6.107, "c": 12.239}, "sites": [["Zr", "8c", 0, 0, 0.2459], ["Ni", "8d", 0.2598, 0.25, 0.125], ["In", "4a", 0, 0, 0], ["Sb", "4b", 0, 0, 0.5]], "relaxed_in": "r²SCAN", "starting_structure": "a calculated one from the Open Quantum Materials Database"}, "ground_state": {"method": "r²SCAN", "program": "dft", "energy_above_hull_meV_per_atom": 0, "magnetic_order": "none"}, "notes_on_the_results": {"notes": ["Two bands meet at the valence top."]}, "run_times": {"this_property": ["r²SCAN single point with band energies, 2 runs (12 atoms, 5×5×5 k-mesh): 17 s (bands at 1 k-point) and 21 s (bands at 30 k-points) on 4 vCPUs (AMD EPYC).", "r²SCAN single point with band energies, 5 runs (12 atoms, 5×5×5 k-mesh): from 24 s (bands at 165 k-points) to 43 s (bands at 320 k-points) on 16 vCPUs (AMD EPYC), summing to 2.6 min.", "BoltzTraP2, band interpolation and Boltzmann transport (12 atoms, 9 bands, 665 irreducible k-points): 21 s on 4 vCPUs (AMD EPYC).", "Together these used 45 vCPU-minutes."]}}